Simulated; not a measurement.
{"formula": "EuSbO2Cl", "space_group": "Cmcm", "property": "band gap", "method": {"name": "HSE06, without phonons or spin–orbit coupling, but for the values that name the coupling", "program": "our DFT code", "known_error": "In our tests on three rock-salt chalcogenides of divalent europium, HSE06's gap was 1 to 1.5 eV narrower than the measured one, and we have no test on its other compounds."}, "notes": ["The least direct gap is taken within one spin.", "With divalent europium this gap depends on the code: VASP's is usually about 0.3 eV narrower than our DFT code's.", "HSE06's band edges were sought on its k-mesh, at points where the ground state's bands lie at or near their edges, and where its own levels pointed to a narrower gap. So a place that symmetry doesn't fix is usually taken from those bands, and is only rough.", "That is with the moments along c, and is only an estimate, since a magnet's band edges may be other states in the two methods.", "Coordinates of k are in the reciprocal axes of the conventional cell.", "The remaining notes are on the crystal's structure and ground state.", "r²SCAN can make the volume of a compound of divalent Eu 5% too small.", "r²SCAN puts europium's filled 4f states too high, so the real gap may be much wider than r²SCAN's.", "r²SCAN can choose the wrong magnetic order, or give one to a crystal that really has none."], "caution": "The crystal's structure or ground state is in some doubt; see the notes after the results.", "structure": {"cell": {"a": 5.646, "b": 11.964, "c": 5.442}, "sites": [["Eu", "4c", 0, 0.1225, 0.25], ["Sb", "4c", 0, 0.4223, 0.25], ["O", "8e", 0.2739, 0, 0], ["Cl", "4c", 0, 0.7565, 0.25]], "relaxed_in": "r²SCAN", "starting_structure": "a calculated one, made by putting other elements into a structure from the Materials Project or the Crystallography Open Database and relaxing it with the learned potential PET-OMat"}, "values": {"band_gap_eV": 2.38, "gap_type": "indirect, but nearly direct", "valence_top_at": "Γ", "conduction_bottom_at": "near k = (0.33, 0, 0)", "least_direct_gap_eV": 2.41, "least_direct_gap_at": "near k = (0.33, 0, 0)", "band_gap_with_spin_orbit_eV": 2.13}, "ground_state": {"method": "r²SCAN", "program": "our DFT code", "energy_above_hull_meV_per_atom": 8, "band_gap_eV": 0.57, "band_gap_with_spin_orbit_eV": 0.32, "magnetic_order": "ferromagnetic", "kind_of_order_is_decided_in_this_method": false}, "notes_on_the_results": {"notes": ["Both edges belong to the majority spin.", "The gap with spin–orbit coupling is HSE06's, less the 0.25 eV that the coupling takes from the gap in r²SCAN on this structure.", "The remaining notes are on the crystal's structure and ground state.", "Going by its formulas, the lowest mixture of competing phases holds more trivalent Eu than the crystal does. r²SCAN binds that ion too weakly, and so puts the crystal too low against that mixture.", "The magnetic order is undecided, since the lowest states are too close to rank with confidence."]}, "run_times": {"this_property": ["Our DFT code, HSE06 single point with band energies (10 atoms, 36 k-points, bands at 6 k-points, spin-polarised): 13 s on 16 vCPUs (AMD EPYC)."]}}